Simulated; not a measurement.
{"formula": "Y3Se", "space_group": "P-6m2", "property": "plasma frequency and Fermi velocity", "method": {"name": "r²SCAN+rVV10", "program": "The DFT code and BoltzTraP2 26.3.1", "known_error": "In our tests on 28 metals, its plasma frequencies missed the measured ones by 13% in the median and were mostly too high, most of all in the magnets Fe and FeSn, at 1.7 and 2.6 times the measured."}, "notes": ["BoltzTraP2 interpolated the bands from 195 irreducible k-points. The sums over the Fermi surface are at 300 K, without spin–orbit coupling. The plasma frequency is Drude's, unscreened. All electrons are taken to have one mean free path λ, which isn't calculated. Correlations that make electrons heavier are left out.", "These are the figures of the magnetic order that is given, and can change much with that order.", "The remaining notes are on the crystal's structure and ground state.", "r²SCAN+rVV10 can give a metal moments that are too large, or that the real one lacks, and can choose the wrong order."], "caution": "The crystal's structure or ground state is in some doubt; see the notes after the results.", "structure": {"cell": {"a": 3.741, "c": 9.639}, "sites": [["Y", "1a", 0, 0, 0], ["Y", "2h", "1/3", "2/3", 0.2978], ["Se", "1b", 0, 0, 0.5]], "relaxed_in": "r²SCAN+rVV10", "starting_structure": "a calculated one from the Alexandria database"}, "values": {"plasma_frequency_eV": 2.39, "rms_fermi_velocity_1e5_m_per_s": 3.18, "resistivity_times_mean_free_path_1e-16_ohm_m2": 27.8, "lowest_plasma_frequency_eV": 1.26, "highest_plasma_frequency_eV": 2.79, "resistivity_times_mean_free_path_along_best_axis_1e-16_ohm_m2": 20.3, "resistivity_times_mean_free_path_along_worst_axis_1e-16_ohm_m2": 106}, "ground_state": {"method": "r²SCAN+rVV10", "program": "dft", "energy_above_hull_meV_per_atom": 88, "magnetic_order": "antiferromagnetic", "kind_of_order_is_decided_in_this_method": false}, "notes_on_the_results": {"notes": ["The plasma frequency is 2.79 eV in the ab plane and 1.26 along c, with a root mean square of 2.39. On their own k-mesh, these sums have 0.63 states per eV and atom at the Fermi level.", "The resistivity times λ is 20.3 × 10⁻¹⁶ Ω m² in the ab plane and 106 along c, with a harmonic mean of 27.8.", "The remaining notes are on the crystal's structure and ground state.", "Another structure of this formula, one from Alexandria in space group R-3m, lies 46 meV per atom below the crystal.", "The magnetic order is undecided, since the lowest states are too close to rank with confidence."]}, "run_times": {"this_property": ["r²SCAN+rVV10 single point with band energies, 5 runs (8 atoms, 1,296 k-points, spin-polarised): from 39 s (bands at 108 k-points) to 88 s (bands at 320 k-points) on 16 vCPUs (Intel Xeon), summing to 5.2 min.", "BoltzTraP2, band interpolation and Boltzmann transport, 3 runs (8 atoms): from 3 s (10 bands, 40 irreducible k-points) to 4 s (12 bands, 195 irreducible k-points) on 4 vCPUs (AMD EPYC), summing to 11 s.", "Together these used 84 vCPU-minutes."]}}